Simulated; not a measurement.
{"formula": "Dy4N2Te3", "space_group": "P2_1/c", "property": "orbital make-up of the electronic states", "method": {"name": "r²SCAN+rVV10, with Löwdin's projections of the states", "program": "our DFT code", "known_error": "In our tests on 61 crystals, our DFT code and VASP agreed within 0.05 eV on a centre and 1 point on a share nine times in ten, but another choice of orbitals often changes a share by 10 to 60% of itself, and typically moves a centre by 0.1 eV, or by 0.3 for an early metal's d and 0.7 for a metal's p."}, "notes": ["Our DFT code projects the states on free atoms' orbitals, made orthogonal by Löwdin's method, and our own script averages over energy, so counts and shares are approximate.", "A shell's centre is the mean energy of the middle 80% of its filled states, over all its element's atoms, and its marks are the means around their 10% and 90% points. Its count includes its share of the bonds, so a formally empty shell has one too.", "What a shell has below the lowest energy that is counted, as in the 2s bands of N, O and F, is left out, so its count can be short.", "Energies are from the valence-band top, and states are counted down to −12 eV, or −17 for Te 5s. A shell may have gaps between its marks, so its centre is a mean and needn't be a level. Weight in a distant band can pull a mark far out, and the centre too.", "The shares of the highest filled and the lowest empty state are means over any states that are degenerate with them. Those within 0.3 eV can differ, since a flatter band nearby can outweigh that state.", "The rest of the states lies in shells that aren't named, such as most elements' outer s, or in no orbital, as between the atoms. Most metals' empty p shells aren't projected on, so their neighbours' counts and shares take in part of that weight.", "The d shell of Dy is wide enough to take in part of the neighbours' states, so its weight in the filled states can be too high.", "These states are calculated without spin–orbit coupling, which would split Te 5p.", "The remaining notes are on the crystal's structure and ground state.", "Dy is calculated as trivalent, with its 4f electrons held in the core, so their moment and levels are left out. Its PAW file is pslibrary's, regenerated with an added f projector that was set by agreement with VASP.", "The gap in r²SCAN+rVV10 is typically 20 to 30% too narrow, by our tests.", "With spin–orbit coupling a gap in r²SCAN+rVV10 is usually too narrow, so it needn't be nearer the real one than the gap without.", "The ground state's values with spin–orbit coupling are our DFT code's without it, plus the changes that VASP finds in r²SCAN, since our DFT code can't add it with our PAW files that hold 4f electrons in the core."], "caution": "The crystal's structure or ground state is in some doubt; see the notes after the results.", "structure": {"cell": {"a": 7.205, "b": 11.669, "c": 12.939, "beta": 122.19}, "sites": [["Dy", "4e", 0.062, 0.1585, 0.3886], ["Dy", "4e", 0.135, 0.1041, 0.1652], ["Dy", "4e", 0.2258, 0.6398, 0.8606], ["Dy", "4e", 0.2958, 0.0838, 0.8142], ["N", "4e", 0.0189, 0.0116, 0.2697], ["N", "4e", 0.086, 0.2397, 0.7459], ["Te", "4e", 0.2216, 0.6531, 0.6016], ["Te", "4e", 0.3556, 0.5179, 0.1039], ["Te", "4e", 0.4446, 0.1631, 0.0719]], "relaxed_in": "r²SCAN+rVV10", "starting_structure": "a calculated one from the Materials Project"}, "values": {"filled_shells": {"Dy 5d": {"electrons_per_atom": 1.7, "centre_eV": -2.46, "lower_mark_eV": -6.4, "upper_mark_eV": -1.2}, "N 2p": {"electrons_per_atom": 4.1, "centre_eV": -2.24, "lower_mark_eV": -3.3, "upper_mark_eV": -1.1}, "Te 5s": {"electrons_per_atom": 1.7, "centre_eV": -10.45, "lower_mark_eV": -10.9, "upper_mark_eV": -9.6}, "Te 5p": {"electrons_per_atom": 4.7, "centre_eV": -2.0, "lower_mark_eV": -3.6, "upper_mark_eV": -0.6}}, "shares_within_0.3_eV_of_the_valence_band_top_percent": {"Te 5p": 73, "N 2p": 16, "Dy 5d": 7, "the rest": 3}, "shares_within_0.3_eV_of_the_conduction_band_bottom_percent": {"Dy 5d": 77, "Te 5p": 6, "N 2p": 4, "Te 5s": 1, "the rest": 13}, "shares_of_the_highest_filled_state_percent": {"Te 5p": 75, "N 2p": 19, "Dy 5d": 4, "the rest": 2}, "shares_of_the_lowest_empty_state_percent": {"Dy 5d": 82, "Te 5p": 4, "N 2p": 3, "Te 5s": 1, "the rest": 10}}, "ground_state": {"method": "r²SCAN+rVV10", "program": "our DFT code", "energy_above_hull_meV_per_atom": 3, "magnetic_order_without_4f_moments": "none"}, "notes_on_the_results": {"notes": ["The remaining notes are on the crystal's structure and ground state.", "The ground state's band edges weren't searched for again with spin–orbit coupling, so its gap with that may be too wide."]}, "run_times": {"this_property": ["Our DFT code, r²SCAN+rVV10 single point with density of states (36 atoms, 36 k-points, 200-point k-mesh for the density of states): 3.6 min on 16 vCPUs (AMD EPYC)."]}}